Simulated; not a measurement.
{"formula": "Sr6MgGa2", "space_group": "Immm", "property": "plasma frequency and Fermi velocity", "method": {"name": "r²SCAN", "program": "The DFT code and BoltzTraP2 26.3.1", "known_error": "In our tests on 28 metals, its plasma frequencies missed the measured ones by 13% in the median and were mostly too high, most of all in the magnets Fe and FeSn, at 1.7 and 2.6 times the measured."}, "notes": ["BoltzTraP2 interpolated the bands from 2744 irreducible k-points. The sums over the Fermi surface are at 300 K, without spin–orbit coupling. The plasma frequency is Drude's, unscreened. All electrons are taken to have one mean free path λ, which isn't calculated. Correlations that make electrons heavier are left out.", "These are the figures of the magnetic order that is given, and can change much with that order."], "caution": "The crystal's structure or ground state is in some doubt; see the notes after the results.", "structure": {"cell": {"a": 10.952, "b": 10.937, "c": 12.072}, "sites": [["Sr", "8l", 0, 0.1947, 0.2479], ["Sr", "8m", 0.326, 0, 0.3364], ["Sr", "8n", 0.2833, 0.1817, 0], ["Mg", "2a", 0, 0, 0], ["Mg", "2c", 0.5, 0.5, 0], ["Ga", "4g", 0, 0.304, 0], ["Ga", "4j", 0.5, 0, 0.108]], "relaxed_in": "r²SCAN", "starting_structure": "a calculated one from the Alexandria database"}, "values": {"plasma_frequency_eV": 1.4, "rms_fermi_velocity_1e5_m_per_s": 2.17, "resistivity_times_mean_free_path_1e-16_ohm_m2": 61.7, "lowest_plasma_frequency_eV": 1.18, "highest_plasma_frequency_eV": 1.62, "resistivity_times_mean_free_path_along_best_axis_1e-16_ohm_m2": 56.3, "resistivity_times_mean_free_path_along_worst_axis_1e-16_ohm_m2": 73.7, "spin_polarisation_of_current_percent": 76}, "ground_state": {"method": "r²SCAN", "program": "dft", "energy_above_hull_meV_per_atom": 27, "magnetic_order": "ferrimagnetic"}, "notes_on_the_results": {"notes": ["The plasma frequency is 1.62 eV along b, 1.37 along c and 1.18 along a, with a root mean square of 1.40.", "The resistivity times λ is 56.3 × 10⁻¹⁶ Ω m² along b, 57.8 along c and 73.7 along a, with a harmonic mean of 61.7.", "The mean plasma frequency is 1.32 eV for the majority spin and 0.48 eV for the minority spin, which add in squares. In these sums the two spins have 0.57 and 0.07 states per eV and atom, with root-mean-square velocities of 2.17 and 2.19 × 10⁵ m/s. With one relaxation time, the current's spin polarisation is 76%, in favour of the majority spin.", "The remaining notes are on the crystal's structure and ground state.", "DFT often gives a metal weak moments that the real one lacks, so this one's may not be real."]}, "run_times": {"this_property": ["r²SCAN single point with band energies, 15 runs (18 atoms, 5×5×5 k-mesh, spin-polarised): from 64 s (bands at 25 k-points) to 4.5 min (bands at 686 k-points) on 16 vCPUs, summing to 39 min.", "BoltzTraP2, band interpolation and Boltzmann transport, 6 runs (18 atoms): from 5 s (22 bands, 25 irreducible k-points) to 76 s (24 bands, 2,744 irreducible k-points) on 4 vCPUs (AMD EPYC), summing to 1.9 min.", "Together these used 10 vCPU-hours."]}}